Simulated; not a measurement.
{"pair": "Pt–Hg", "atomic_numbers": [78, 80], "series": ["Short-range repulsion between Pt and another atom", "Short-range repulsion between Hg and another atom"], "about": "The energy of two neutral atoms as they're pushed together, over that of the separate atoms in the same method. It sets how an ion scatters and slows in plasma etching, sputtering and implantation. Each value is that of the lowest electronic state found with the nuclei at rest. A real collision can be too fast to stay in that state, and can eject electrons, and in a solid the neighbours change the last few eV.", "method": "All-electron calculations in PySCF, spin-unrestricted, with scalar relativity (spin-free X2C), Gaussian nuclei, density fitting and no spin–orbit coupling. The basis is Dyall's uncontracted all-electron triple-zeta one, to which we added even-tempered diffuse functions, and d and f functions in its gaps. It has no counterpoise correction. Of the functionals, r²SCAN is the main one, and only ωB97M-V has a term for dispersion.", "search": "At each distance r²SCAN searched the spins and the numbers of filled σ, π, δ and φ orbitals, in the like double-zeta basis, with real orbitals and the symmetry C2v. It moved one electron at a time, tried the neighbouring distances' configurations and orbitals, and tried opposite spins on the two atoms. The other methods ranked up to twelve of its configurations within 2 eV of its lowest, in that basis. Its own lowest few and each of theirs were then run in the triple-zeta basis, where each method gives its lowest. They all start from r²SCAN's orbitals, so they can miss a state that it puts higher or lacks, as where Hartree–Fock would part the two spins further, or slide into another of the same symmetry. No solution's stability was tested, so one may be a saddle point, and too high. For each free atom, up to eight within 2 eV were run in every method. A d-block atom was also run from every high-spin filling of its s and d orbitals, and of their hybrids. Under about 100 eV, Hartree–Fock then made a like search of its own for the pair, and gives the lower of its two results. MP2 and CCSD(T) weren't run on that search's states.", "correlated_methods": "CCSD(T) is unrestricted MP2 in the triple-zeta basis, plus the difference between CCSD(T) and MP2 in the double-zeta one, without its highest empty orbitals. For the pair it's the lowest over the configurations that are lowest in r²SCAN, ωB97M-V or MP2. A run with an amplitude over 0.6 has broken down, and isn't counted, for the pair or for an atom. CCSD(T) also needs the same Hartree–Fock determinant in both bases. So under 100 eV it isn't given where a jump in the difference between their MP2 correlation energies suggests otherwise, as at about 0.2% of points. MP2 and CCSD(T) correlate the outer 22 of the 158 electrons, and are given only at distances where a gap still lies between those and the rest. In MP2 tests of four heavy pairs that freeze shallow shells, that raised the repulsion by up to 4% at 20 to 110 eV, and by up to 16% at a few eV.", "formulas": "ZBL, Kr–C and Molière aren't calculations of this pair. They're the general screened Coulomb formulas that simulators of sputtering and implantation use, with the last two on Firsov's screening length, as in SDTrimSP's manual (Mutzke et al., report IPP 2019-02).", "numerical_checks": "A sample of 89 pairs was searched again, about twice as widely. Atoms with open d shells are the hardest to search, and there is one such atom in 39 of those pairs, and two in 14. Of the sample's 1845 distances, the second search was over 0.05 eV lower at 5 (at worst by 0.08 eV, for Mg–La at 2.2 Å, or 4% of its energy of 2.11 eV), and the first at 4 (at worst by 0.12 eV, for Br–Zr at 2 Å, or 7.1% of its energy of -1.67 eV). At 24 test geometries of 12 pairs, a much finer grid, exact integrals on the same density, and dropping fewer nearly dependent functions each moved r²SCAN's repulsion by at most 0.004 eV, and at most 0.7%.", "lab_check": "This sort of pair hasn't been checked against measurements, which we have only for pairs of noble gases. Pairs of noble gases missed our check against 26 curves of 14 pairs, which were fitted to the scattering of fast beams between 1954 and 1974, and mostly come from one review (Leonas, Sov. Phys. Usp. 15, 266 (1973)). At the middles of those curves, from 0.4 to 78 eV, r²SCAN's closest approach is off by a mean 5.4% (the mark was 5%, the signed mean is +3.7% and the worst 13%), CCSD(T)'s by 5.4% and the ZBL formula's by 9.7%. In its changes between pairs, of a mean 0.61 Å, r²SCAN is off by 21% (the mark was a third), with the right sign in 219 of the 222 over 0.1 Å.", "doubts": ["All the methods lack spin–orbit coupling, which is strong in Pt. In rough tests of six pairs with W, Pt, Pb or Bi (smeared r²SCAN without spin, in the double-zeta basis), it raised the repulsion by 8 to 48% at 2 to 5 eV, and moved it by up to 5% near 35 eV, and by at most 0.6% over 200 eV. So the last few eV are probably too low, and the free atom's spin needn't be the real one's."], "free_atoms_in_r²SCAN": {"Pt": {"spin": 2, "highest_filled_level_eV": -5.54}, "Hg": {"spin": 0, "highest_filled_level_eV": -7.01}}, "energies_eV": [{"distance_Å": 0.45, "r²SCAN": 8152.4, "LDA": 8132.1, "PBE0": 8147.6, "ωB97M-V": 8152.0, "Hartree–Fock": 8162.9, "MP2": 8157.6, "CCSD(T)": 8158.6, "ZBL": 9431.5, "Kr–C": 7653.7, "Molière": 9860.7}, {"distance_Å": 0.5, "r²SCAN": 5653.7, "LDA": 5637.2, "PBE0": 5648.3, "ωB97M-V": 5651.3, "Hartree–Fock": 5654.4, "ZBL": 6745.0, "Kr–C": 5380.2, "Molière": 7120.9}, {"distance_Å": 0.6, "r²SCAN": 2937.0, "LDA": 2925.3, "PBE0": 2933.7, "ωB97M-V": 2935.6, "Hartree–Fock": 2937.9, "ZBL": 3637.3, "Kr–C": 2805.0, "Molière": 3830.2}, {"distance_Å": 0.7, "r²SCAN": 1644.0, "LDA": 1635.1, "PBE0": 1642.0, "ωB97M-V": 1643.4, "Hartree–Fock": 1646.2, "ZBL": 2068.6, "Kr–C": 1541.2, "Molière": 2121.6}, {"distance_Å": 0.8, "r²SCAN": 960.2, "LDA": 953.3, "PBE0": 958.9, "ωB97M-V": 959.9, "Hartree–Fock": 962.7, "ZBL": 1224.7, "Kr–C": 878.1, "Molière": 1200.1}, {"distance_Å": 0.9, "r²SCAN": 580.0, "LDA": 574.6, "PBE0": 579.2, "ωB97M-V": 579.9, "Hartree–Fock": 582.4, "MP2": 581.6, "CCSD(T)": 582.0, "ZBL": 749.1, "Kr–C": 513.2, "Molière": 689.6}, {"distance_Å": 1.0, "r²SCAN": 361.9, "LDA": 357.4, "PBE0": 361.3, "ωB97M-V": 361.8, "Hartree–Fock": 364.4, "MP2": 363.2, "CCSD(T)": 363.7, "ZBL": 471.2, "Kr–C": 305.6, "Molière": 401.3}, {"distance_Å": 1.1, "r²SCAN": 231.9, "LDA": 228.2, "PBE0": 231.8, "ωB97M-V": 232.3, "Hartree–Fock": 235.2, "MP2": 233.3, "CCSD(T)": 233.9, "ZBL": 303.8, "Kr–C": 184.4, "Molière": 235.8}, {"distance_Å": 1.2, "r²SCAN": 150.0, "LDA": 147.1, "PBE0": 150.3, "ωB97M-V": 150.9, "Hartree–Fock": 153.8, "MP2": 151.4, "CCSD(T)": 152.1, "ZBL": 200.3, "Kr–C": 112.5, "Molière": 139.8}, {"distance_Å": 1.3, "r²SCAN": 97.43, "LDA": 94.57, "PBE0": 97.78, "ωB97M-V": 98.31, "Hartree–Fock": 102.2, "MP2": 97.65, "CCSD(T)": 98.88, "ZBL": 134.7, "Kr–C": 69.18, "Molière": 83.42}, {"distance_Å": 1.4, "r²SCAN": 62.79, "LDA": 60.39, "PBE0": 63.31, "ωB97M-V": 63.87, "Hartree–Fock": 67.63, "MP2": 62.79, "CCSD(T)": 64.12, "ZBL": 92.25, "Kr–C": 42.84, "Molière": 50.08}, {"distance_Å": 1.5, "r²SCAN": 40.18, "LDA": 38.13, "PBE0": 40.77, "ωB97M-V": 41.3, "Hartree–Fock": 44.85, "MP2": 39.95, "CCSD(T)": 41.32, "ZBL": 64.2, "Kr–C": 26.67, "Molière": 30.22}, {"distance_Å": 1.6, "r²SCAN": 25.36, "LDA": 23.6, "PBE0": 25.95, "ωB97M-V": 26.41, "Hartree–Fock": 29.67, "MP2": 24.94, "CCSD(T)": 26.27, "ZBL": 45.31, "Kr–C": 16.68, "Molière": 18.32}, {"distance_Å": 1.8, "r²SCAN": 9.262, "LDA": 7.905, "PBE0": 9.742, "ωB97M-V": 10.01, "Hartree–Fock": 12.64, "MP2": 8.765, "CCSD(T)": 9.779, "ZBL": 23.39, "Kr–C": 6.606, "Molière": 6.805}, {"distance_Å": 2.0, "r²SCAN": 2.556, "LDA": 1.426, "PBE0": 2.883, "ωB97M-V": 2.998, "Hartree–Fock": 5.192, "MP2": 2.029, "CCSD(T)": 2.807, "ZBL": 12.53, "Kr–C": 2.649, "Molière": 2.56}, {"distance_Å": 2.2, "r²SCAN": 0.019, "LDA": -0.955, "PBE0": 0.235, "ωB97M-V": 0.244, "Hartree–Fock": 1.911, "MP2": -0.425, "CCSD(T)": 0.12, "ZBL": 6.893, "Kr–C": 1.073, "Molière": 0.973}, {"distance_Å": 2.4, "r²SCAN": -0.773, "LDA": -1.571, "PBE0": -0.588, "ωB97M-V": -0.639, "Hartree–Fock": 0.526, "MP2": -1.007, "CCSD(T)": -0.657, "ZBL": 3.869, "Kr–C": 0.438, "Molière": 0.373}], "closest_approach": {"about": "The turning point of a head-on collision with that energy in the centre-of-mass frame, by interpolating each method's energies.", "values": [{"energy_eV": 1, "distance_Å": {"r²SCAN": 2.095, "LDA": 2.024, "PBE0": 2.116, "ωB97M-V": 2.12, "Hartree–Fock": 2.307, "MP2": 2.058, "CCSD(T)": 2.106, "ZBL": 2.887, "Kr–C": 2.216, "Molière": 2.194}, "formulas'_errors_in_%_of_r²SCAN's_distance": {"ZBL": 37.8, "Kr–C": 5.8, "Molière": 4.7}, "of_the_methods_but_Hartree–Fock": {"spread_in_%_of_r²SCAN's_distance": 4.6, "against_ZBL": "all stop the atoms closer together"}}, {"energy_eV": 3, "distance_Å": {"r²SCAN": 1.979, "LDA": 1.93, "PBE0": 1.994, "ωB97M-V": 2.0, "Hartree–Fock": 2.114, "MP2": 1.956, "CCSD(T)": 1.991, "ZBL": 2.49, "Kr–C": 1.973, "Molière": 1.967}, "formulas'_errors_in_%_of_r²SCAN's_distance": {"ZBL": 25.8, "Kr–C": -0.3, "Molière": -0.6}, "of_the_methods_but_Hartree–Fock": {"spread_in_%_of_r²SCAN's_distance": 3.5, "against_ZBL": "all stop the atoms closer together"}}, {"energy_eV": 10, "distance_Å": {"r²SCAN": 1.786, "LDA": 1.761, "PBE0": 1.795, "ωB97M-V": 1.8, "Hartree–Fock": 1.854, "MP2": 1.777, "CCSD(T)": 1.796, "ZBL": 2.075, "Kr–C": 1.71, "Molière": 1.722}, "formulas'_errors_in_%_of_r²SCAN's_distance": {"ZBL": 16.2, "Kr–C": -4.2, "Molière": -3.6}, "of_the_methods_but_Hartree–Fock": {"spread_in_%_of_r²SCAN's_distance": 2.2, "against_ZBL": "all stop the atoms closer together"}}, {"energy_eV": 30, "distance_Å": {"r²SCAN": 1.564, "LDA": 1.551, "PBE0": 1.569, "ωB97M-V": 1.572, "Hartree–Fock": 1.597, "MP2": 1.562, "CCSD(T)": 1.571, "ZBL": 1.723, "Kr–C": 1.475, "Molière": 1.501}, "formulas'_errors_in_%_of_r²SCAN's_distance": {"ZBL": 10.2, "Kr–C": -5.7, "Molière": -4.0}, "of_the_methods_but_Hartree–Fock": {"spread_in_%_of_r²SCAN's_distance": 1.4, "against_ZBL": "all stop the atoms closer together"}}, {"energy_eV": 100, "distance_Å": {"r²SCAN": 1.294, "LDA": 1.287, "PBE0": 1.295, "ωB97M-V": 1.296, "Hartree–Fock": 1.305, "MP2": 1.295, "CCSD(T)": 1.297, "ZBL": 1.378, "Kr–C": 1.224, "Molière": 1.265}, "formulas'_errors_in_%_of_r²SCAN's_distance": {"ZBL": 6.5, "Kr–C": -5.4, "Molière": -2.3}, "of_the_methods_but_Hartree–Fock": {"spread_in_%_of_r²SCAN's_distance": 0.8, "against_ZBL": "all stop the atoms closer together"}}, {"energy_eV": 300, "distance_Å": {"r²SCAN": 1.042, "LDA": 1.039, "PBE0": 1.041, "ωB97M-V": 1.042, "Hartree–Fock": 1.044, "MP2": 1.043, "CCSD(T)": 1.043, "ZBL": 1.103, "Kr–C": 1.004, "Molière": 1.055}, "formulas'_errors_in_%_of_r²SCAN's_distance": {"ZBL": 5.9, "Kr–C": -3.6, "Molière": 1.2}, "of_the_methods_but_Hartree–Fock": {"spread_in_%_of_r²SCAN's_distance": 0.4, "against_ZBL": "all stop the atoms closer together"}}, {"energy_eV": 1000, "distance_Å": {"r²SCAN": 0.792, "LDA": 0.791, "PBE0": 0.792, "ωB97M-V": 0.792, "Hartree–Fock": 0.793, "ZBL": 0.84, "Kr–C": 0.776, "Molière": 0.833}, "formulas'_errors_in_%_of_r²SCAN's_distance": {"ZBL": 6.1, "Kr–C": -2.0, "Molière": 5.1}, "of_the_methods_but_Hartree–Fock": {"spread_in_%_of_r²SCAN's_distance": 0.2, "against_ZBL": "all stop the atoms closer together"}}, {"energy_eV": 3000, "distance_Å": {"r²SCAN": 0.597, "LDA": 0.596, "PBE0": 0.596, "ωB97M-V": 0.596, "Hartree–Fock": 0.597, "ZBL": 0.633, "Kr–C": 0.589, "Molière": 0.641}, "formulas'_errors_in_%_of_r²SCAN's_distance": {"ZBL": 6.1, "Kr–C": -1.2, "Molière": 7.4}, "of_the_methods_but_Hartree–Fock": {"spread_in_%_of_r²SCAN's_distance": 0.1, "against_ZBL": "all stop the atoms closer together"}}]}, "momentum_transfer_cross_section": {"about": "The classical scattering integral of 1 − cos θ over the impact area, at that energy in the centre-of-mass frame, by our own quadrature. A calculated curve counts only where it's positive, so the pair's attraction is left out. The nuclear stopping is the energy that the moving atom loses to one at rest, integrated over the impact area, and so is that area times half its loss in a head-on collision. It's for the elements' mean masses, and leaves out electronic stopping.", "values": [{"energy_eV": 100, "area_Å²": {"r²SCAN": 5.95, "LDA": 5.88, "PBE0": 5.96, "ωB97M-V": 5.98, "MP2": 5.95, "CCSD(T)": 5.99, "ZBL": 6.8, "Kr–C": 5.25, "Molière": 5.54}, "formulas'_errors_in_%_of_r²SCAN's_area": {"ZBL": 14.3, "Kr–C": -11.7, "Molière": -6.8}, "nuclear_stopping": {"Pt on Hg": {"energy_in_the_laboratory_eV": 197, "eV_Å²": {"r²SCAN": 586.0, "ZBL": 670.0}}, "Hg on Pt": {"energy_in_the_laboratory_eV": 203, "eV_Å²": {"r²SCAN": 603.0, "ZBL": 689.0}}}}, {"energy_eV": 300, "area_Å²": {"r²SCAN": 3.97, "LDA": 3.94, "PBE0": 3.97, "ωB97M-V": 3.97, "MP2": 3.98, "CCSD(T)": 3.98, "ZBL": 4.41, "Kr–C": 3.61, "Molière": 3.93}, "formulas'_errors_in_%_of_r²SCAN's_area": {"ZBL": 11.3, "Kr–C": -9.1, "Molière": -1.0}, "nuclear_stopping": {"Pt on Hg": {"energy_in_the_laboratory_eV": 592, "eV_Å²": {"r²SCAN": 1170.0, "ZBL": 1310.0}}, "Hg on Pt": {"energy_in_the_laboratory_eV": 608, "eV_Å²": {"r²SCAN": 1210.0, "ZBL": 1340.0}}}}, {"energy_eV": 1000, "area_Å²": {"r²SCAN": 2.34, "LDA": 2.33, "PBE0": 2.34, "ωB97M-V": 2.34, "ZBL": 2.62, "Kr–C": 2.22, "Molière": 2.52}, "formulas'_errors_in_%_of_r²SCAN's_area": {"ZBL": 11.9, "Kr–C": -5.0, "Molière": 7.7}, "nuclear_stopping": {"Pt on Hg": {"energy_in_the_laboratory_eV": 1973, "eV_Å²": {"r²SCAN": 2310.0, "ZBL": 2590.0}}, "Hg on Pt": {"energy_in_the_laboratory_eV": 2028, "eV_Å²": {"r²SCAN": 2370.0, "ZBL": 2660.0}}}}, {"energy_eV": 3000, "area_Å²": {"r²SCAN": 1.36, "LDA": 1.36, "PBE0": 1.36, "ωB97M-V": 1.36, "ZBL": 1.53, "Kr–C": 1.32, "Molière": 1.55}, "formulas'_errors_in_%_of_r²SCAN's_area": {"ZBL": 12.5, "Kr–C": -2.9, "Molière": 13.9}, "nuclear_stopping": {"Pt on Hg": {"energy_in_the_laboratory_eV": 5918, "eV_Å²": {"r²SCAN": 4030.0, "ZBL": 4540.0}}, "Hg on Pt": {"energy_in_the_laboratory_eV": 6085, "eV_Å²": {"r²SCAN": 4150.0, "ZBL": 4670.0}}}}]}, "convergence_with_the_basis": [{"distance_Å": 0.6, "r²SCAN_eV": {"double_zeta": 2977.4, "triple_zeta": 2937.0, "quadruple_zeta": 2928.3}, "triple_over_quadruple_in_%": 0.3}, {"distance_Å": 1.0, "r²SCAN_eV": {"double_zeta": 369.6, "triple_zeta": 361.9, "quadruple_zeta": 358.0}, "triple_over_quadruple_in_%": 1.1}, {"distance_Å": 1.6, "r²SCAN_eV": {"double_zeta": 26.05, "triple_zeta": 25.36, "quadruple_zeta": 25.21}, "triple_over_quadruple_in_%": 0.6}, {"distance_Å": 2.0, "r²SCAN_eV": {"double_zeta": 2.718, "triple_zeta": 2.556, "quadruple_zeta": 2.532}, "triple_over_quadruple_in_%": 1.0}], "against_VASP": {"about": "How close VASP's PAW files can come. These are other runs than those above: r²SCAN without spin and with Fermi smearing of 0.3 eV, for the pair and its atoms, so that both codes treat spin and occupations alike. The values are free energies. VASP had its PBE-made files, a cubic box of 11 Å and the stated cutoff. Its error is against PySCF with all electrons, and includes those of its frozen cores, its overlapping spheres, its cutoff and its box, and that of PySCF's basis. The box's reached 3.5% in tests with Cs, at 3 eV. VASP's error is given as a percentage only where the all-electron repulsion is over 3 eV. A null is a run that didn't converge or finish, as VASP's may not where its spheres overlap far.", "values": [{"distance_Å": 1.2, "all_electrons_eV": 150.3, "VASP_eV": {"Pt and Hg at 400 eV": 91.07, "Pt_pv and Hg at 400 eV": 138.7, "Pt_sv_GW and Hg_sv_GW at 900 eV": 170.1}, "error_in_%": {"Pt and Hg at 400 eV": -39.4, "Pt_pv and Hg at 400 eV": -7.7, "Pt_sv_GW and Hg_sv_GW at 900 eV": 13.2}}, {"distance_Å": 1.3, "all_electrons_eV": 97.45, "VASP_eV": {"Pt and Hg at 400 eV": 64.06, "Pt_pv and Hg at 400 eV": 92.72, "Pt_sv_GW and Hg_sv_GW at 900 eV": 107.8}, "error_in_%": {"Pt and Hg at 400 eV": -34.3, "Pt_pv and Hg at 400 eV": -4.8, "Pt_sv_GW and Hg_sv_GW at 900 eV": 10.6}}, {"distance_Å": 1.4, "all_electrons_eV": 62.96, "VASP_eV": {"Pt and Hg at 400 eV": 45.34, "Pt_pv and Hg at 400 eV": 61.86, "Pt_sv_GW and Hg_sv_GW at 900 eV": 67.73}, "error_in_%": {"Pt and Hg at 400 eV": -28.0, "Pt_pv and Hg at 400 eV": -1.8, "Pt_sv_GW and Hg_sv_GW at 900 eV": 7.6}}, {"distance_Å": 1.5, "all_electrons_eV": 40.39, "VASP_eV": {"Pt and Hg at 400 eV": 31.85, "Pt_pv and Hg at 400 eV": 40.93, "Pt_sv_GW and Hg_sv_GW at 900 eV": 42.42}, "error_in_%": {"Pt and Hg at 400 eV": -21.1, "Pt_pv and Hg at 400 eV": 1.3, "Pt_sv_GW and Hg_sv_GW at 900 eV": 5.0}}, {"distance_Å": 1.6, "all_electrons_eV": 25.55, "VASP_eV": {"Pt and Hg at 400 eV": 21.85, "Pt_pv and Hg at 400 eV": 26.61, "Pt_sv_GW and Hg_sv_GW at 900 eV": 26.41}, "error_in_%": {"Pt and Hg at 400 eV": -14.5, "Pt_pv and Hg at 400 eV": 4.1, "Pt_sv_GW and Hg_sv_GW at 900 eV": 3.3}}, {"distance_Å": 1.8, "all_electrons_eV": 9.408, "VASP_eV": {"Pt and Hg at 400 eV": 9.119, "Pt_pv and Hg at 400 eV": 10.21, "Pt_sv_GW and Hg_sv_GW at 900 eV": 9.58}, "error_in_%": {"Pt and Hg at 400 eV": -3.1, "Pt_pv and Hg at 400 eV": 8.6, "Pt_sv_GW and Hg_sv_GW at 900 eV": 1.8}}, {"distance_Å": 2.0, "all_electrons_eV": 2.583, "VASP_eV": {"Pt and Hg at 400 eV": 2.81, "Pt_pv and Hg at 400 eV": 2.964, "Pt_sv_GW and Hg_sv_GW at 900 eV": 2.636}}, {"distance_Å": 2.2, "all_electrons_eV": -0.095, "VASP_eV": {"Pt and Hg at 400 eV": 0.078, "Pt_pv and Hg at 400 eV": 0.076, "Pt_sv_GW and Hg_sv_GW at 900 eV": -0.062}}, {"distance_Å": 2.4, "all_electrons_eV": -0.96, "VASP_eV": {"Pt and Hg at 400 eV": -0.863, "Pt_pv and Hg at 400 eV": -0.871, "Pt_sv_GW and Hg_sv_GW at 900 eV": -0.931}}]}, "run_times": ["a free atom's levels in PySCF, in r²SCAN and then Hartree–Fock, to choose its frozen core, 2 runs (1 atoms): 8 to 10 s each on 16 vCPUs (AMD EPYC).", "all-electron runs of a free atom in PySCF: a search of its configurations in r²SCAN, and then LDA, PBE0, ωB97M-V, Hartree–Fock, MP2 and CCSD(T), 2 runs (1 atoms): 48 to 421 s each on 16 vCPUs (AMD EPYC, Intel Xeon).", "all-electron runs of the pair at each distance in PySCF: a search of its configurations in r²SCAN, and then LDA, PBE0, ωB97M-V, Hartree–Fock, MP2 and CCSD(T) (2 atoms): 15,608 s on 32 vCPUs (Intel Xeon).", "a search of the pair's configurations, in all-electron Hartree–Fock in PySCF (2 atoms): 9,303 s on 32 vCPUs (Intel Xeon).", "all-electron runs of a free atom in PySCF, from each high-spin filling of its s and d orbitals: r²SCAN, LDA, PBE0, ωB97M-V, Hartree–Fock, MP2 and CCSD(T) (1 atoms): 360 s on 16 vCPUs (AMD EPYC).", "all-electron r²SCAN single points without spin in PySCF, of the pair and its atoms (2 atoms): 642 s on 16 vCPUs (AMD EPYC)."]}